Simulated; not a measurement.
{"formula": "Sr2ThS4", "space_group": "Pbam", "property": "band gap", "method": {"name": "HSE06, without phonons or spin–orbit coupling, but for the values that name the coupling", "program": "dft", "known_error": "In our tests on 150 semiconductors to which it gave 1 to 4 eV, HSE06 missed the measured gap by 0.3 eV on average, and was up to about 1 eV too narrow in ionic ones."}, "notes": ["The change that spin–orbit coupling makes to the gap is from HSE06 made self-consistent with it.", "In our tests on 16 gaps under 4 eV, HSE06 with the coupling was 0.2 eV narrower than measured on average, and it can be 1 eV narrower in an ionic crystal.", "Coordinates of k are in the reciprocal axes of the conventional cell."], "structure": {"cell": {"a": 7.37, "b": 12.213, "c": 4.275}, "sites": [["Sr", "4g", 0.0821, 0.3162, 0], ["Th", "2b", 0, 0, 0.5], ["S", "4g", 0.2378, 0.046, 0], ["S", "4h", 0.1383, 0.7918, 0.5]], "relaxed_in": "r²SCAN+rVV10", "starting_structure": "a calculated one from the Alexandria database"}, "values": {"band_gap_eV": 3.5, "gap_type": "indirect", "valence_top_at": "zone-boundary point k = (0, 0, 0.5)", "conduction_bottom_at": "Γ", "least_direct_gap_eV": 3.54, "least_direct_gap_at": "Γ", "band_gap_with_spin_orbit_eV": 3.41, "least_direct_gap_with_spin_orbit_eV": 3.49}, "ground_state": {"method": "r²SCAN+rVV10", "program": "dft", "energy_above_hull_meV_per_atom": 37, "band_gap_eV": 2.94, "band_gap_with_spin_orbit_eV": 2.86, "magnetic_order": "none"}, "run_times": {"this_property": ["HSE06 single point with band energies, 2 runs (14 atoms): 21 s (18 k-points, bands at 1 k-point) and 31 s (30 k-points, bands at 8 k-points) on 16 vCPUs (Intel Xeon).", "HSE06+SOC single point with band energies (14 atoms, 18 k-points, bands at 1 k-point): 84 s on 32 vCPUs (Intel Xeon).", "Together these used 59 vCPU-minutes."]}}